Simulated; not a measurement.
{"formula": "Y2FeZnC", "space_group": "P4/mmm", "property": "orbital make-up of the electronic states", "method": {"name": "r²SCAN, with Löwdin's projections of the states", "program": "our DFT code", "known_error": "In our tests on 61 crystals, our DFT code and VASP agreed within 0.05 eV on a centre and 1 point on a share nine times in ten, but another choice of orbitals often changes a share by 10 to 60% of itself, and typically moves a centre by 0.1 eV, or by 0.3 for an early metal's d and 0.7 for a metal's p."}, "notes": ["Our DFT code projects the states on free atoms' orbitals, made orthogonal by Löwdin's method, and our own script averages over energy, so counts and shares are approximate.", "A shell's centre is the mean energy of the middle 80% of its filled states, over all its element's atoms, and its marks are the means around their 10% and 90% points. Its count includes its share of the bonds, so a formally empty shell has one too.", "In our tests against measurement (in arXiv:1505.05245 and arXiv:2007.11150), r²SCAN put the d states of Zn and Cd 1.6 to 3.2 eV too high.", "Energies are from the Fermi level, and states are counted down to −12 eV, or −17 for Y 4d, Zn 3d and C 2p. A shell may have gaps between its marks, so its centre is a mean and needn't be a level. Weight in a distant band can pull a mark far out, and the centre too.", "Densities of states are of both spins, and are converged to about 5%, except beside narrow peaks and in dips. Those at the Fermi level are averaged over about 0.1 eV, so beside a steep edge they take in its tail.", "The rest of the states lies in shells that aren't named, such as most elements' outer s, or in no orbital, as between the atoms. Most metals' empty p shells aren't projected on, so their neighbours' counts and shares take in part of that weight.", "The d shell of Y is wide enough to take in part of the neighbours' states, so its weight in the filled states and at the Fermi level can be too high.", "The remaining notes are on the crystal's structure and ground state.", "r²SCAN can give a metal moments that are too large, or that the real one lacks, and can choose the wrong order."], "values": {"filled_shells": {"Y 4d": {"electrons_per_atom": 2.3, "centre_eV": -2.06, "lower_mark_eV": -6.1, "upper_mark_eV": -0.4}, "Fe 3d": {"electrons_per_atom": 6.7, "centre_eV": -2.25, "lower_mark_eV": -4.4, "upper_mark_eV": -0.7}, "Zn 3d": {"electrons_per_atom": 9.9, "centre_eV": -7.22, "lower_mark_eV": -7.3, "upper_mark_eV": -7.2}, "C 2p": {"electrons_per_atom": 3.5, "centre_eV": -3.07, "lower_mark_eV": -5.0, "upper_mark_eV": -1.3}}, "states_at_the_fermi_level_per_eV_per_atom": 0.58, "mean_states_per_eV_per_atom_in_ranges_from_the_fermi_level": {"−1.5 to 0 eV": 0.7, "−0.3 to 0 eV": 0.57, "0 to 0.3 eV": 0.5, "0 to 1.5 eV": 0.43}, "shares_at_the_fermi_level_percent": {"Y 4d": 50, "Fe 3d": 22, "C 2p": 3, "the rest": 25}, "states_at_the_fermi_level_per_eV_per_atom_of_its_element": {"Y 4d": 0.72, "Fe 3d": 0.65, "Zn 3d": 0.011, "C 2p": 0.083}}, "structure": {"cell": {"a": 4.969, "c": 3.722}, "sites": [["Y", "2e", 0, 0.5, 0.5], ["Fe", "1a", 0, 0, 0], ["Zn", "1c", 0.5, 0.5, 0], ["C", "1b", 0, 0, 0.5]], "relaxed_in": "r²SCAN", "starting_structure": "a calculated one from the Alexandria database"}, "ground_state": {"method": "r²SCAN", "program": "our DFT code", "energy_above_hull_meV_per_atom": 0, "magnetic_order": "antiferromagnetic"}, "notes_on_the_results": {"notes": ["Within 1.5 eV of the Fermi level the density of states, per eV and atom and averaged over about 0.1 eV, is highest (1.26) at −0.75 eV. It stays above half of that from −0.97 to −0.53 eV. Within 1.5 eV of the Fermi level it is lowest (0.23) at +1.30 eV."]}, "run_times": {"this_property": ["Our DFT code, r²SCAN single point with density of states (10 atoms, 245 k-points, 1,521-point k-mesh for the density of states, spin-polarised): 19 s on 16 vCPUs (AMD EPYC)."]}}